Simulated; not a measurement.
{"formula": "Sr3WO6", "space_group": "R-3", "property": "point defect", "of": {"defect": "V on W's site", "site": ["W", "3a", 0, 0, 0]}, "method": {"name": "DD-RSH-CAM supercell at one k-point, with the atoms held where r²SCAN left them after a search in PBEsol, and corrected for its size", "program": "Our DFT code for the hybrid's energies, with VASP 6.6.1 for the search and the defect's orbitals, our DFT code for the band gap and the permittivities, and pydefect 0.10.1 for the correction", "known_error": "Only four levels of V to Ni in semiconductors were checked, which were 0.5 eV from measured ones on average and up to 1.2. Those checks against measurement, and any on this hybrid's levels in the notes, took its energies from VASP, and weren't repeated with our DFT code's, which are used here."}, "notes": ["Where V has a partly filled d or f shell, its levels are less sure, since its structures and spins come from semilocal functionals, and a hybrid too can misplace such a shell.", "This V has no valence electron left to give once the defect's charge is −1, so at +1 the further holes are on the host's atoms. Only the nearest neighbours are listed, so longer bonds may be left out.", "The remaining notes are on the crystal's structure and ground state.", "In a wide-gap oxide of Ti, V, Nb, Ta, Mo or W, the gap in r²SCAN is typically 0 to 15% below the measured edge of absorption, by our tests."], "caution": "Some of these results are doubtful; see the notes after them.", "structure": {"cell": {"a": 9.828, "c": 11.479}, "sites": [["Sr", "18f", 0.0403, 0.2696, 0.2061], ["W", "3a", 0, 0, 0], ["W", "3b", 0, 0, 0.5], ["O", "18f", 0.0256, 0.1707, 0.9013], ["O", "18f", 0.0259, 0.1764, 0.4071]], "relaxed_in": "r²SCAN", "starting_structure": "a calculated one from the Alexandria database"}, "values": {"host_band_gap_eV": 6.36, "stable_charges": [1, -1, -2], "further_charges_may_be_stable": true, "transition_levels": [{"charges": "+1/-1", "above_valence_band_eV": 2.82, "below_conduction_band_eV": 3.55}, {"charges": "-1/-2", "above_valence_band_eV": 3.78, "below_conduction_band_eV": 2.58}]}, "ground_state": {"method": "r²SCAN", "program": "our DFT code", "energy_above_hull_meV_per_atom": 22, "magnetic_order": "none"}, "notes_on_the_results": {"notes": ["Charges from +3 to −2 were calculated, in a supercell of 60 atoms whose images lie 9.8 Å apart. There, at one mean-value k-point, away from Γ, VASP relaxed 26 defect structures with PBEsol, and then, with r²SCAN, the best at each charge that the defect held. A relaxation stops, often at its first step in the second functional, once it is predicted to gain under 4 meV more in the first or 8 meV in the second, and that gain is counted. One that runs out of steps may have up to 50 meV left. The size correction (after Kumagai and Oba) uses a static permittivity of 11.9 to 13.5 by axis. Of two sites it is on the one that is lowest at a charge of −1, by 0.27 eV in PBEsol. Its other charges were started only there, and on another site its levels may differ.", "VASP then ran DD-RSH-CAM on five of the defect's structures and on the perfect cell, with the atoms held. Those are the states that were stable in r²SCAN or might become so, with any other spin that lay lowest in PBEsol but that neither of the two could hold, and the hybrid hasn't tested any other charge. The valence-band top is the perfect cell's highest level, moved by r²SCAN's step from its k-point to the true top, and the gap of 6.4 eV is DD-RSH-CAM's by our DFT code. These values leave out spin–orbit coupling, which narrows the ground state's gap by 0.06 eV. DD-RSH-CAM's share of exact exchange falls from 100% at short range to 28% at long range, which is the inverse of the crystal's electronic permittivity, and is half way between at 0.4 Å. Where a band edge is made of d levels whose shell isn't full, DD-RSH-CAM's gap can be far too wide: by 1 to 3 eV in the monoxides from MnO to NiO (Liu et al., 2020, J. Phys.: Condens. Matter 32, 015502). In our tests it is 0.7 eV too wide in TiO₂, whose shell is empty, and in LiCoO₂, whose cobalt has no moment, it is 6.5 eV where HSE06 gives 4.2. Our DFT code then ran each of VASP's DD-RSH-CAM supercells again, with its own PAW files, starting from VASP's spins, and sought no other spin. The hybrid's energies and forces, the potentials for its size corrections and the perfect cell's levels are all our DFT code's. VASP's runs give only the shapes and heights of the defect's orbitals, which decide whether a state counts, and the atoms' shares of the spin.", "A charge of +2 isn't counted, since in r²SCAN the last carrier at +2 lies on the host, and is repelled by the defect.", "As the Fermi level rises through the gap, the defect's charge seems to go from +2 to +1, then −1, then −2. (+2/+1) isn't settled, and came out 1.93 eV above the valence-band top and 4.43 eV below the conduction-band bottom. (+1/−1) lies 2.82 eV above the valence-band top and 3.55 eV below the conduction-band bottom. It takes more than one electron at once, but there the charge 0 lies 0.08 eV higher, so near that a negative U isn't shown. (−1/−2) lies 3.78 eV above the valence-band top and 2.58 eV below the conduction-band bottom.", "Counting from the valence-band top, the study from r²SCAN's energies, in HSE06's gap of 4.7 eV, has (+2/+1) at 0.54 eV; (+1/−1) at 1.40 eV; (−1/−2) at 4.04 eV. That puts (+2/+1) 4.20 eV, (+1/−1) 3.33 eV and (−1/−2) 0.70 eV below HSE06's conduction-band bottom. Not all of that study's levels are settled. That study's figures are by VASP.", "At a charge of −1, it has 6 O at 1.90 to 1.94 Å, where W had 6 O at 1.93 Å. At a charge of −2, with one unpaired electron and 95% of the atoms' spin on one V, it has 6 O at 1.96 to 2.00 Å, where W had 6 O at 1.93 Å. At a charge of +1, it has 6 O at 1.75 to 2.13 Å, where W had 6 O at 1.93 Å, and lies 0.4 Å off the site, and 2 O atoms have moved 0.6 to 0.7 Å off their sites, and two O have formed a bond of 1.51 Å. At a charge of +2, with one unpaired electron and 94% of the atoms' spin on two O, it has 4 O at 1.71 to 1.81 Å, where W had 6 O at 1.93 Å (of which 2 O are now 2.24 to 2.48 Å away), and lies 0.5 Å off the site, and one O atom has moved 1.0 Å off its site, and two O have formed a bond of 1.34 Å.", "At a charge of +2, DD-RSH-CAM leaves a force of 2.2 eV/Å, net of any in the perfect cell, on an atom, so that state might gain up to some tenths of an eV by relaxing.", "In the study in r²SCAN, the last electron at a charge of −2 is bound hardly more deeply, if at all, than one that traps itself in the perfect crystal, which gains 0.57 eV with its self-interaction avoided. So it may belong or pass to the host, and that charge may not be stable.", "The remaining notes are on the crystal's structure and ground state.", "The crystal lies 22 meV per atom above another structure of this formula, one from the Materials Project in space group P1."]}, "run_times": {"this_property": ["Our DFT code, r²SCAN DFPT permittivity and Born charges with their ground state (20 atoms, 32 k-points, further k-points of its own for the field's response): 14 s on 16 vCPUs (AMD EPYC).", "Our DFT code, RPA@r²SCAN dielectric matrix at one q-point with its ground state (20 atoms, 4 k-points, 1,335 empty bands, 150 eV screening cutoff): 28 s on 16 vCPUs (Intel Xeon).", "Our DFT code, DD-RSH-CAM single point (20 atoms, 3×3×3 k-mesh): 70 s on 16 vCPUs (Intel Xeon).", "Our DFT code, DD-RSH-CAM's screened stand-in single point with band energies (20 atoms, 3×3×3 k-mesh, bands at 1 k-point): 64 s on 16 vCPUs (Intel Xeon).", "Our DFT code, r²SCAN single point (20 atoms, 32 k-points): 9 s on 4 vCPUs (Intel Xeon).", "Our DFT code, HSE06 single point with band energies (20 atoms, 3×3×3 k-mesh, bands at 1 k-point): 35 s on 16 vCPUs (AMD EPYC).", "Our DFT code, r²SCAN single point with band energies (20 atoms, 54 k-points, bands at 4 k-points): 16 s on 4 vCPUs (Intel Xeon).", "Our DFT code, r²SCAN DFPT Γ-point phonons, permittivity and Born charges with their ground state (20 atoms, 32 k-points, further k-points of its own for the field's response): 34 s on 16 vCPUs (AMD EPYC).", "pydefect, finite-size charge corrections, 36 runs: 2 to 5 s each on 4 vCPUs, summing to 88 s.", "Our DFT code, DD-RSH-CAM single point of a supercell, 6 runs (60 atoms, 1 k-point): from 5.6 min to 30 min (spin-polarised) on 4 vCPUs (Intel Xeon), summing to 90 min.", "Its runs, timed or not, include those on the perfect crystal, and the semilocal search for the defect's structures."]}}